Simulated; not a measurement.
{"formula": "Y6PtTe2", "space_group": "P-62m", "property": "orbital make-up of the electronic states", "method": {"name": "r²SCAN+rVV10, with Löwdin's projections of the states", "program": "our DFT code", "known_error": "In our tests on 61 crystals, our DFT code and VASP agreed within 0.05 eV on a centre and 1 point on a share nine times in ten, but another choice of orbitals often changes a share by 10 to 60% of itself, and typically moves a centre by 0.1 eV, or by 0.3 for an early metal's d and 0.7 for a metal's p."}, "notes": ["Our DFT code projects the states on free atoms' orbitals, made orthogonal by Löwdin's method, and our own script averages over energy, so counts and shares are approximate.", "A shell's centre is the mean energy of the middle 80% of its filled states, over all its element's atoms, and its marks are the means around their 10% and 90% points. Its count includes its share of the bonds, so a formally empty shell has one too.", "Energies are from the Fermi level, and states are counted down to −12 eV, or −17 for Y 4d, Te 5s and Te 5p. A shell may have gaps between its marks, so its centre is a mean and needn't be a level. Weight in a distant band can pull a mark far out, and the centre too.", "Densities of states are of both spins, and are converged to about 5%, except beside narrow peaks and in dips. Those at the Fermi level are averaged over about 0.1 eV, so beside a steep edge they take in its tail.", "The rest of the states lies in shells that aren't named, such as most elements' outer s, or in no orbital, as between the atoms. Most metals' empty p shells aren't projected on, so their neighbours' counts and shares take in part of that weight.", "The d shell of Y is wide enough to take in part of the neighbours' states, so its weight in the filled states and at the Fermi level can be too high.", "These states are calculated without spin–orbit coupling, which would split Pt 5d and Te 5p."], "caution": "The crystal's structure or ground state is in some doubt; see the notes after the results.", "structure": {"cell": {"a": 8.37, "c": 3.993}, "sites": [["Y", "3f", 0.3999, 0, 0], ["Y", "3g", 0.7563, 0, 0.5], ["Pt", "1a", 0, 0, 0], ["Te", "2d", "1/3", "2/3", 0.5]], "relaxed_in": "r²SCAN+rVV10", "starting_structure": "a calculated one from the Alexandria database"}, "values": {"filled_shells": {"Y 4d": {"electrons_per_atom": 2.2, "centre_eV": -1.8, "lower_mark_eV": -5.3, "upper_mark_eV": -0.2}, "Pt 5d": {"electrons_per_atom": 8.9, "centre_eV": -3.77, "lower_mark_eV": -4.2, "upper_mark_eV": -3.4}, "Te 5s": {"electrons_per_atom": 1.6, "centre_eV": -12.57, "lower_mark_eV": -12.8, "upper_mark_eV": -11.6}, "Te 5p": {"electrons_per_atom": 4.4, "centre_eV": -4.42, "lower_mark_eV": -5.4, "upper_mark_eV": -2.7}}, "states_at_the_fermi_level_per_eV_per_atom": 0.8, "mean_states_per_eV_per_atom_in_ranges_from_the_fermi_level": {"−1.5 to 0 eV": 0.78, "−0.3 to 0 eV": 0.93, "0 to 0.3 eV": 0.93, "0 to 1.5 eV": 0.81}, "shares_at_the_fermi_level_percent": {"Y 4d": 83, "Pt 5d": 2, "Te 5p": 1, "the rest": 13}, "states_at_the_fermi_level_per_eV_per_atom_of_its_element": {"Y 4d": 0.99, "Pt 5d": 0.17, "Te 5s": 0.006, "Te 5p": 0.052}}, "ground_state": {"method": "r²SCAN+rVV10", "program": "our DFT code", "energy_above_hull_meV_per_atom": 30, "magnetic_order": "ferromagnetic", "kind_of_order_is_decided_in_this_method": false}, "notes_on_the_results": {"notes": ["Within 1.5 eV of the Fermi level the density of states, per eV and atom and averaged over about 0.1 eV, is highest (1.07) at +1.35 eV. Within 1.5 eV of the Fermi level it is lowest (0.41) at −1.45 eV.", "The remaining notes are on the crystal's structure and ground state.", "Another structure of this formula, one built by analogy with a form of Y₆PdTe₂, in space group Pnma, lies 30 meV per atom below the crystal.", "The magnetic order is undecided, since a rougher run with opposed spins, which are slight within the atomic spheres, ended near or below parallel spins and wasn't followed up. DFT often gives a metal weak moments that the real one lacks, so this one's may not be real."]}, "run_times": {"this_property": ["Our DFT code, r²SCAN+rVV10 single point with density of states (9 atoms, 225 k-points, 1,377-point k-mesh for the density of states, spin-polarised): 53 s on 16 vCPUs (AMD EPYC)."]}}